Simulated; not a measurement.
{"formula": "C3H7KN8O4", "space_group": "P-1", "property": "spin–orbit splittings at the band edges", "method": {"name": "r²SCAN with spin–orbit coupling", "program": "dft", "known_error": "In our tests on 11 semiconductors with no atom heavier than tellurium, r²SCAN's split-off energies were typically 5% under the measured ones (in Carrier and Wei, arXiv:cond-mat/0403409), while its gaps are usually too narrow, and its spin splittings have had only one test against measurement (Sakano et al., arXiv:1205.3005)."}, "notes": ["The bands, and so the gap, were made self-consistent with spin–orbit coupling, with no atom moved.", "The crystal has an inversion, which with time reversal keeps every level twofold, so no band's spins are split.", "Coordinates of k are in the reciprocal axes of the conventional cell.", "The remaining notes are on the crystal's structure and ground state.", "The gap in r²SCAN+rVV10 is typically 20 to 30% too narrow, by our tests."], "structure": {"cell": {"a": 6.381, "b": 8.291, "c": 9.517, "alpha": 101.2, "beta": 108.54, "gamma": 93.87}, "sites": [["K", "2i", 0.2129, 0.1562, 0.2019], ["C", "2i", 0.1224, 0.5865, 0.3543], ["C", "2i", 0.2122, 0.8577, 0.4579], ["C", "2i", 0.2968, 0.0158, 0.5647], ["O", "2i", 0.1021, 0.4347, 0.3393], ["O", "2i", 0.2317, 0.9378, 0.9435], ["O", "2i", 0.2556, 0.3925, 0.0374], ["O", "2i", 0.4528, 0.7181, 0.1036], ["N", "2i", 0.0626, 0.6798, 0.2493], ["N", "2i", 0.1127, 0.8462, 0.3119], ["N", "2i", 0.2215, 0.7042, 0.4898], ["N", "2i", 0.3251, 0.666, 0.6302], ["N", "2i", 0.289, 0.1585, 0.5183], ["N", "2i", 0.3943, 0.0391, 0.7157], ["N", "2i", 0.3838, 0.2785, 0.6425], ["N", "2i", 0.4449, 0.2037, 0.7572], ["H", "2i", 0.037, 0.3608, 0.8638], ["H", "2i", 0.201, 0.6471, 0.6745], ["H", "2i", 0.3017, 0.9596, 0.8708], ["H", "2i", 0.3151, 0.8582, 0.9936], ["H", "2i", 0.3137, 0.5106, 0.0771], ["H", "2i", 0.3738, 0.5519, 0.6059], ["H", "2i", 0.3645, 0.3489, 0.992]], "relaxed_in": "r²SCAN+rVV10", "starting_structure": "a calculated one from the Materials Cloud three-dimensional crystals database, as copied in the data set Massive Atomic Diversity"}, "values": {"r²SCAN_gap_without_the_coupling_eV": 3.37, "r²SCAN_gap_with_the_coupling_eV": 3.37, "valence_top_at": "zone-boundary point k = (0, 0.5, −0.5)", "conduction_bottom_at": "near k = (0.19, −0.17, 0.37)", "valence_spin_splitting_meV": 0, "valence_spin_splitting_coefficient_α_eV_Å": 0, "conduction_spin_splitting_meV": 0, "conduction_spin_splitting_coefficient_α_eV_Å": 0}, "ground_state": {"method": "r²SCAN+rVV10", "program": "dft", "energy_above_hull_meV_per_atom": 278, "magnetic_order": "none"}, "notes_on_the_results": {"notes": ["Without the coupling, neither edge is a threefold level that lies clear of the other bands, so no split-off energy is given."]}, "run_times": {"this_property": ["r²SCAN single point, 2 runs (46 atoms): 8 s (24 k-points) and 17 s (96 k-points) on 16 vCPUs (AMD EPYC).", "r²SCAN single point with band energies, 2 runs (46 atoms, 24 k-points): 12 s (bands at 23 k-points) and 17 s (bands at 68 k-points) on 16 vCPUs (AMD EPYC).", "r²SCAN+SOC single point with band energies (46 atoms, 24 k-points, with a search for the band edges over many further k-points): 88 s on 16 vCPUs (AMD EPYC).", "Together these used 38 vCPU-minutes."]}}